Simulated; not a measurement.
{"formula": "CaAgSb", "space_group": "P6_3mc", "property": "effective masses", "method": {"name": "r²SCAN+rVV10 without spin–orbit coupling or phonons, as the bare bands' conductivity masses, averaged over each edge's carriers at 300 K", "program": "The DFT code and BoltzTraP2 26.3.1", "known_error": "In our tests against HSE06 with spin–orbit coupling, r²SCAN's mean masses were 8% off for the electrons of 12 semiconductors and 13% off for the holes of nine, which were mostly too light."}, "notes": ["A carrier's mass is the harmonic mean over directions.", "The distance to the next band is the least at one k-point, among the states within 0.1 eV of the edge.", "Spin–orbit coupling on its heavy atoms can change the masses markedly.", "Spin–orbit coupling splits a degenerate valence top, and can make the holes' density-of-states mass lighter.", "The remaining notes are on the crystal's structure and ground state.", "With spin–orbit coupling a gap in r²SCAN+rVV10 is usually too narrow, so it needn't be nearer the real one than the gap without."], "caution": "The crystal's structure or ground state is in some doubt; see the notes after the results.", "structure": {"cell": {"a": 4.718, "c": 7.642}, "sites": [["Ca", "2a", 0, 0, 0], ["Ag", "2b", "1/3", "2/3", 0.1928], ["Sb", "2b", "1/3", "2/3", 0.7847]], "relaxed_in": "r²SCAN+rVV10", "starting_structure": "a calculated one from the Open Quantum Materials Database"}, "values": {"electron_mass_mₑ": 0.37, "electron_masses_by_direction_mₑ": {"in the ab plane": 0.29, "along c": 0.89}, "electron_density_of_states_mass_mₑ": 1.2, "effective_density_of_conduction_states_at_300_K_per_cm3": 3.1e+19, "conduction_bottom_at": "M", "distance_to_the_next_conduction_band_eV": 0.86, "hole_mass_mₑ": 0.3, "hole_masses_by_direction_mₑ": {"in the ab plane": 0.28, "along c": 0.34}, "hole_density_of_states_mass_mₑ": 0.51, "effective_density_of_valence_states_at_300_K_per_cm3": 9.2e+18, "valence_top_at": "Γ", "distance_to_the_next_valence_band_eV": 0.0}, "measured": ["Measured on CaAgSb (Pnma): hole mass 0.5 m_e (polycrystal, 323 K, Seebeck and Hall data)."], "ground_state": {"method": "r²SCAN+rVV10", "program": "dft", "energy_above_hull_meV_per_atom": 6, "magnetic_order": "none"}, "notes_on_the_results": {"notes": ["Two bands meet at the valence top.", "The remaining notes are on the crystal's structure and ground state.", "The crystal lies 6 meV per atom above another structure of this formula, one built by analogy with a form of CaAgAs, in space group P-62m.", "In r²SCAN+rVV10, a gap as narrow as this crystal's is often half the real one, or less."]}, "run_times": {"this_property": ["r²SCAN+rVV10 single point with band energies, 3 runs (6 atoms, 196 k-points): from 19 s (bands at 48 k-points) to 31 s (bands at 135 k-points) on 4 vCPUs (AMD EPYC), summing to 76 s.", "r²SCAN+rVV10 single point with band energies, 3 runs (6 atoms, 196 k-points): from 6 s (bands at 199 k-points) to 13 s (bands at 320 k-points) on 16 vCPUs (AMD EPYC), summing to 30 s.", "BoltzTraP2, band interpolation and Boltzmann transport (6 atoms, 4 bands, 485 irreducible k-points): 49 s on 4 vCPUs (AMD EPYC).", "Together these used 16 vCPU-minutes."]}}